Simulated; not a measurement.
{"formula": "Sc2OCl2", "space_group": "C2/m", "property": "orbital make-up of the electronic states", "method": {"name": "r²SCAN+rVV10, with Löwdin's projections of the states", "program": "our DFT code", "known_error": "In our tests on 61 crystals, our DFT code and VASP agreed within 0.05 eV on a centre and 1 point on a share nine times in ten, but another choice of orbitals often changes a share by 10 to 60% of itself, and typically moves a centre by 0.1 eV, or by 0.3 for an early metal's d and 0.7 for a metal's p."}, "notes": ["Our DFT code projects the states on free atoms' orbitals, made orthogonal by Löwdin's method, and our own script averages over energy, so counts and shares are approximate.", "A shell's centre is the mean energy of the middle 80% of its filled states, over all its element's atoms, and its marks are the means around their 10% and 90% points. Its count includes its share of the bonds, so a formally empty shell has one too.", "What a shell has below the lowest energy that is counted, as in the 2s bands of N, O and F, is left out, so its count can be short.", "Energies are from the valence-band top, and states are counted down to −12 eV. A shell may have gaps between its marks, so its centre is a mean and needn't be a level. Weight in a distant band can pull a mark far out, and the centre too.", "The shares of the highest filled and the lowest empty state are means over any states that are degenerate with them. Those within 0.3 eV can differ, since a flatter band nearby can outweigh that state.", "The rest of the states lies in shells that aren't named, such as most elements' outer s, or in no orbital, as between the atoms. Most metals' empty p shells aren't projected on, so their neighbours' counts and shares take in part of that weight.", "The d shell of Sc is wide enough to take in part of the neighbours' states, so its weight in the filled states can be too high.", "The remaining notes are on the crystal's structure and ground state.", "r²SCAN+rVV10 can choose the wrong magnetic order, or give one to a crystal that really has none."], "caution": "The crystal's structure or ground state is in some doubt; see the notes after the results.", "structure": {"cell": {"a": 17.978, "b": 3.545, "c": 6.177, "beta": 96.58}, "sites": [["Sc", "4i", 0.1753, 0, 0.3844], ["Sc", "4i", 0.3219, 0, 0.0936], ["O", "4i", 0.2071, 0, 0.0776], ["Cl", "4i", 0.0898, 0, 0.6917], ["Cl", "4i", 0.4182, 0, 0.798]], "relaxed_in": "r²SCAN+rVV10", "starting_structure": "a calculated one from the Alexandria database"}, "values": {"filled_shells": {"Sc 3d": {"electrons_per_atom": 1.5, "centre_eV": -3.6, "lower_mark_eV": -6.9, "upper_mark_eV": -0.2}, "O 2p": {"electrons_per_atom": 4.9, "centre_eV": -5.99, "lower_mark_eV": -7.1, "upper_mark_eV": -4.4}, "Cl 3p": {"electrons_per_atom": 5.4, "centre_eV": -5.28, "lower_mark_eV": -6.5, "upper_mark_eV": -4.3}}, "shares_within_0.3_eV_of_the_valence_band_top_percent": {"Sc 3d": 85, "Cl 3p": 4, "O 2p": 2, "the rest": 9}, "shares_within_0.3_eV_of_the_conduction_band_bottom_percent": {"Sc 3d": 86, "Cl 3p": 4, "O 2p": 3, "the rest": 7}, "shares_of_the_highest_filled_state_percent": {"Sc 3d": 88, "O 2p": 3, "the rest": 9}, "shares_of_the_lowest_empty_state_percent": {"Sc 3d": 78, "Cl 3p": 5, "O 2p": 1, "the rest": 16}}, "ground_state": {"method": "r²SCAN+rVV10", "program": "our DFT code", "energy_above_hull_meV_per_atom": 13, "magnetic_order": "ferrimagnetic", "kind_of_order_is_decided_in_this_method": false}, "notes_on_the_results": {"notes": ["The remaining notes are on the crystal's structure and ground state.", "The magnetic order is undecided, since a rougher run with opposed spins, which are slight within the atomic spheres, ended near or below parallel spins and wasn't followed up.", "In r²SCAN+rVV10, a gap as narrow as this crystal's is often half the real one, or less."]}, "run_times": {"this_property": ["Our DFT code, r²SCAN+rVV10 single point with density of states, 2 runs (10 atoms, 405 k-points, 2,304-point k-mesh for the density of states, spin-polarised): 71 s to 2.4 min each on 16 vCPUs."]}}